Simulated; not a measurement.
{"formula": "CsLiMgS2", "space_group": "I-4m2", "property": "band gap", "method": {"name": "HSE06, without phonons or spin–orbit coupling, but for the values that name the coupling", "program": "dft", "known_error": "In our tests on crystals other than halides to which it gave 4 to 6 eV, HSE06 missed 14 measured band gaps by 0.4 eV on average, nearly always too narrow, and 28 edges of absorption by as much, either way."}, "notes": ["HSE06's band edges were sought on its k-mesh, at points where the ground state's bands lie at or near their edges, and where its own levels pointed to a narrower gap. So a place that symmetry doesn't fix is usually taken from those bands, and is only rough.", "Coordinates of k are in the reciprocal axes of the conventional cell."], "values": {"band_gap_eV": 4.32, "gap_type": "indirect", "valence_top_at": "near k = (0.2, 0.2, 0)", "conduction_bottom_at": "zone-boundary point k = (0, 0, 1)", "least_direct_gap_eV": 4.51, "least_direct_gap_at": "zone-boundary point k = (0, 0, 1)", "band_gap_with_spin_orbit_eV": 4.3}, "structure": {"cell": {"a": 4.17, "c": 14.006}, "sites": [["Cs", "2a", 0, 0, 0], ["Li", "2c", 0, 0.5, 0.25], ["Mg", "2d", 0, 0.5, 0.75], ["S", "4e", 0, 0, 0.3425]], "relaxed_in": "r²SCAN+rVV10", "starting_structure": "a calculated one, made by putting other elements into a structure from the Materials Project or the Crystallography Open Database and relaxing it with the learned potential PET-OMat"}, "ground_state": {"method": "r²SCAN+rVV10", "program": "dft", "energy_above_hull_meV_per_atom": 0, "band_gap_eV": 3.74, "magnetic_order": "none"}, "notes_on_the_results": {"notes": ["The gap with spin–orbit coupling is HSE06's, less the 0.02 eV that the coupling takes from the gap in r²SCAN on this structure."]}, "run_times": {"this_property": ["HSE06 single point with band energies (5 atoms, 75 k-points, bands at 3 k-points): 5 s on 16 vCPUs (AMD EPYC).", "r²SCAN single point, 2 runs (5 atoms): 6 s (72 k-points) and 17 s (400 k-points) on 4 vCPUs (Intel Xeon).", "r²SCAN single point with band energies, 2 runs (5 atoms, 72 k-points): 13 s (bands at 54 k-points) and 13 s (bands at 10 k-points) on 4 vCPUs (Intel Xeon).", "r²SCAN+SOC single point with band energies (5 atoms, 72 k-points, with a search for the band edges over many further k-points): 11 s on 16 vCPUs (Intel Xeon).", "Together these used 7.5 vCPU-minutes.", "Of these, the runs added for a study of the band edges with spin–orbit coupling (methods run: r²SCAN, r²SCAN+SOC) used 6.2 vCPU-minutes.", "A calculation may also rest on runs that weren't added for it."]}}